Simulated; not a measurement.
{"formula": "Y2MnRu3", "space_group": "P6_3/mmc", "property": "magnetic ground state among collinear orders", "method": {"name": "r²SCAN", "program": "dft", "known_error": "On metals of V to Ni other than oxides and halides in our tests, it told rightly whether a magnet has a net moment or is an antiferromagnet in 82 of 96, made strong magnets' net moments 14% too large on average, and gave moments to 13 of 22 that have no magnetic order. Its competing phases and elements may have used any of our builds. Put on one zero, their energies agreed within 0.13 meV per atom in nine of ten, but about one magnetic run in fifty ended in another state."}, "notes": ["The moments are spins alone, and a site's is that within a sphere whose radius is about 0.4 of its atom's shortest bond.", "Moments that are too large can reverse the polarisation's sign, as they do in iron.", "In our tests r²SCAN made most magnetic metals' net moments too large, a few by over half. A weak moment can be several times too large, and even a large one may not be real."], "caution": "Some of these results are doubtful; see the notes after them.", "values": {"magnetic_order": "ferromagnetic", "kind_of_order_is_decided_in_this_method": true, "net_moment_μB_per_formula_unit": 2.39, "magnetisation_T": 0.26, "site_moments_μB": {"Mn": 3.65, "Ru": -0.44}, "spin_polarisation_at_fermi_level_percent": -28, "list_of_orders": [{"order": "parallel spins", "energy_meV_per_magnetic_atom": 0}, {"order": "spins opposed in half of the Mn–Mn pairs at 4.27 Å and none at 5.38 Å", "energy_meV_per_magnetic_atom": 32}, {"order": "spins opposed in all of the Mn–Mn pairs at 4.27 Å and 2/3 at 5.38 Å", "energy_meV_per_magnetic_atom": 44}, {"order": "spins opposed in all of the Mn–Mn pairs at 4.27 Å and none at 5.38 Å", "energy_meV_per_magnetic_atom": 70}]}, "structure": {"cell": {"a": 5.377, "c": 8.555}, "sites": [["Y", "4f", "1/3", "2/3", 0.0674], ["Mn", "2a", 0, 0, 0], ["Ru", "6h", 0.8287, 0.6574, 0.25]], "relaxed_in": "r²SCAN", "starting_structure": "a calculated one, made by putting other elements into a structure from the Materials Project or the Crystallography Open Database and relaxing it with the learned potential PET-OMat"}, "ground_state": {"method": "r²SCAN", "program": "dft", "energy_above_hull_meV_per_atom": 0}, "notes_on_the_results": {"notes": ["By their coarse meshes of k-points, the list's energies can be several meV off.", "The polarisation is averaged over about 0.1 eV, and is negative since it favours the minority spin.", "The opposed moments on Ru are too small to count in the order's name, and over 0.5 μB they would make it ferrimagnetic.", "This is the lowest state found from seven collinear starts. The list's distances and energies, per Mn, are from rougher runs with fewer k-points, on the structure relaxed from parallel spins. With the two compared states relaxed and with the full k-points, the best other state (spins opposed in all of the pairs at 4.27 Å and 2/3 at 5.38 Å) lies 8.6 meV per Mn higher. The list leaves out further states, from +114 up."]}}